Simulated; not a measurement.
{"formula": "Ni2Ge", "space_group": "P6_3/mmc", "property": "surface energy and work function", "of": {"face": "(0 0 0 1)", "terminations": ["NiGe, with Ni at 1.26 Å beneath it as cut", "Ni, with NiGe at 1.26 Å beneath it as cut"]}, "method": {"name": "r²SCAN on a slab", "program": "dft", "known_error": "In our r²SCAN tests, work functions were 0.2 eV too low on average and up to 0.7 (37 faces of 16 crystals), and five elements' mean surface energies within 21% of measurement; compounds' are untested."}, "notes": ["The slab has no spin, so any moment that Ni would take up at the face is left out.", "The surface stress is rough: in our test on one face of a metal, it went from 0.8 to 1.9 N/m with the mesh and the thickness.", "The cut breaks 36.5 Ni–Ge (2.52 to 2.62 Å) and 29.2 Ni–Ni (2.52 to 2.62 Å) bonds per nm², for the two new faces together.", "The slab's two sides differ, so its energy and stress are their means, and any pair of numbers is in the order of the terminations.", "The slab is bare and stoichiometric. A learned potential (PET-OMat) chose its cut and starting positions, from which r²SCAN relaxed it, with its middle held. A reconstruction may have been missed, and no other thickness was tried.", "The remaining notes are on the crystal's structure and ground state.", "A real form can lie above another if it is made at high pressure or temperature. DFT can also misrank two forms, as r²SCAN puts rutile above anatase, and hcp Co above bcc."], "caution": "The crystal's structure or ground state is in some doubt; see the notes after the results.", "values": {"mean_surface_energy_J_per_m2": 1.47, "work_function_eV": [4.59, 4.68], "mean_tensile_surface_stress_averaged_over_directions_N_per_m": 2.1, "outer_atoms_move_out_from_slab_middle_A": [{"Ni": -0.18, "Ge": -0.03}, {"Ni": -0.2}]}, "structure": {"cell": {"a": 3.979, "c": 5.034}, "sites": [["Ni", "2a", 0, 0, 0], ["Ni", "2c", "1/3", "2/3", 0.25], ["Ge", "2d", "1/3", "2/3", 0.75]], "relaxed_in": "r²SCAN", "starting_structure": "a calculated one from the Materials Project", "slab": {"atoms": 18, "thickness_A": 15.1, "surface_cell": {"a": 3.98, "b": 3.98, "gamma": 120.0}}}, "ground_state": {"method": "r²SCAN", "program": "dft", "energy_above_hull_meV_per_atom": 33, "magnetic_order": "none"}, "notes_on_the_results": {"notes": ["Another cut of this face gives 1.49 J/m².", "The remaining notes are on the crystal's structure and ground state.", "Another structure of this formula, one from the Materials Project in space group Pnma, lies 30 meV per atom below the crystal."]}, "run_times": {"this_property": ["The learned potential PET-OMat, first guess at the structure, which DFT may not use (6 atoms): 9 s on 4 vCPUs (AMD EPYC).", "The learned potential PET-OMat, screening and relaxations of candidate slabs, 3 runs (at most 112 atoms): from 41 s (1 face) to 5.2 min (13 faces) on 16 vCPUs (AMD EPYC), summing to 7.2 min.", "r²SCAN relaxation in a fixed cell, 2 runs (cell with vacuum): 40 s (18 atoms, 100 k-points, 6 steps) and 3.5 min (36 atoms, 48 k-points, 4 steps) on 4 vCPUs.", "r²SCAN relaxation in a fixed cell (36 atoms, 60 k-points, cell with vacuum, 5 steps): 5 s on one H100 GPU.", "r²SCAN relaxation in a fixed cell, 2 runs (cell with vacuum, 5 steps): 52 s (30 atoms, 80 k-points) and 86 s (60 atoms, 40 k-points) on 16 vCPUs (AMD EPYC).", "r²SCAN single point, 5 runs: from 18 s (12 atoms, 1,463 k-points) to 2.1 min (36 atoms, 88 k-points, cell with vacuum) on 16 vCPUs (AMD EPYC), summing to 5.8 min.", "r²SCAN single point, 5 runs: from 9 s (6 atoms, 2,548 k-points) to 43 s (18 atoms, 196 k-points, cell with vacuum) on 4 vCPUs (AMD EPYC), summing to 2.2 min.", "Together these used 4.5 vCPU-hours and 5 s of an H100.", "These runs were for 5 cuts of its faces together."]}}